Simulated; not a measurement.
{"reaction": "[InCl2(OMe)]2 → 2 InCl2(OMe)", "what": "Splitting the dimer of dichloro(methoxo)indium, in the gas", "ligands": {"OMe": "methoxo"}, "about": "Each species is calculated as one uncharged molecule in vacuum, in its lowest form found, whatever its form in a real solid, liquid or vapour. Molecules are chosen to fill series, and some have never been made.", "series": ["Splitting the dimer of MCl2(OMe), in the gas", "Splitting the dimer of In(OMe)Z2, in the gas", "Splitting the dimer of InCl2Z, in the gas"], "method": {"program": "The DFT code, in Gaussian basis sets, with all electrons and scalar relativity (X2C).", "structures": "Shapes, conformers and spins were searched with the learned potential OrbMol-v2. The lowest few of each spin were then relaxed in PBE0-D3(BJ), which also gave the harmonic vibrations. That used x2c-TZVPPall on C and H, and the energies' basis on other atoms.", "energies": "Single points on those structures, each with a search for lower electronic states, in x2c-TZVPPall (quadruple zeta from K on) with added diffuse functions, and with no counterpoise correction. Open shells are unrestricted, and so is a singlet where that lowers it. Each species has the spin that is lowest in ωB97M-V, which is the main method. ωB97M(2) is a double hybrid.", "CCSD(T)": "On restricted Hartree–Fock orbitals, in x2c-TZVPPall, plus MP2's change on going to x2c-QZVPPall with added diffuse functions. Hf to Hg instead have cc-pwCVTZ-PP and cc-pwCVQZ-PP, with core potentials. The valence is correlated, with any shells just under it, and the rest is frozen. It isn't extrapolated to a complete basis.", "thermal_terms": "An ideal gas at 1 bar, of rigid rotors with PBE0-D3(BJ)'s unscaled harmonic vibrations. The entropy of modes under about 100 cm⁻¹ is damped by Grimme's formula. Only one conformer counts, so entropies and free energies of floppy molecules are rough. All the methods share these terms, and the spin–orbit shift.", "charges_and_bond_orders": "Intrinsic charges and spin populations come from the DFT code's own form of intrinsic atomic orbitals, and bond orders are Wiberg–Mayer indices in similar orbitals.", "spin_orbit_coupling": "Its shift is that of self-consistent two-component PBE0, in a triple-zeta basis with spin–orbit core potentials on heavy atoms. A light degenerate radical has its first-order lowering instead, and a free F, Cl or Br atom has its hydride's shift plus that lowering (an atom's from the DFT code's built-in PBE atom)."}, "check_against_measurements": "This reaction counts as unchecked, as the check had too few cases like it. On 20 measured enthalpies of splitting dimers (halides of Li, Na, K, Al, Ga, In, Sn and Fe, and Al2Me6), ωB97M-V is off by a mean of 5 kJ/mol (3.1%), and passes the marks that were set beforehand.", "check_of_the_search": "Of 139 random reactions that were searched again, with 2.5 times the effort and other random starts, 0 of 263 species and 2 of 32 saddles came out over 4 kJ/mol lower. The largest fall in a barrier was 41 kJ/mol (13%). The reaction enthalpies moved by a mean of 0.1 kJ/mol (0.04%). That leaves out 1 whose repeat hadn't ended.", "products_less_reactants": {"enthalpy_at_298_K_kJ_per_mol": {"ωB97M-V": 239.2, "PBE0-D3(BJ)": 225.9, "r²SCAN-D4": 231.6, "ωB97M(2)": 241.9, "CCSD(T)": 242.9}, "agreement": "The 5 values agree on its sign. They span 17 kJ/mol, or 7% of ωB97M-V's.", "its_parts_kJ_per_mol": {"ωB97M-V electronic energy": 246.6, "spin–orbit shift": -0.2, "PBE0-D3(BJ) zero-point energy": -6.5, "heating to 298 K": -0.6}, "PBE0-D3(BJ)_entropy_at_298_K_J_per_mol_K": 208, "ωB97M-V_Gibbs_energy_at_1_bar_kJ_per_mol": {"298 K": 177, "500 K": 133, "700 K": 89}, "D3(BJ)_dispersion's_part_of_PBE0's_value_kJ_per_mol": 22.4}, "ceilings_on_the_rate": {"method": "A rough ceiling, as no path was searched: the equilibrium constant, times the rate at which the two products would rejoin if every collision of hard spheres 5 Å across did so, and at most kT/h. A barrier to rejoining, a change of spin or the need to line up makes the real rate lower, perhaps by powers of ten. It's the forward rate alone, in the high-pressure limit, so a small molecule at a reactor's pressure can be far slower, and a surface far faster. The rates aren't checked against measurements, and an error of 10 kJ/mol changes one 8-fold at 300 °C. The methods share their entropies, whose error can be tenfold too, and isn't in the spread.", "200 °C": {"log10_of_the_rate_per_s": {"ωB97M-V": -6.1, "PBE0-D3(BJ)": -4.6, "r²SCAN-D4": -5.2, "ωB97M(2)": -6.4, "CCSD(T)": -6.5}, "spread_across_methods_in_powers_of_ten": 1.9, "in_ωB97M-V": {"set_by": "the products' parting", "ΔH_kJ_per_mol": 237, "log10_of_the_prefactor_of_exp(−ΔH/RT)_per_s": 20.1}}, "300 °C": {"log10_of_the_rate_per_s": {"ωB97M-V": -1.4, "PBE0-D3(BJ)": -0.2, "r²SCAN-D4": -0.7, "ωB97M(2)": -1.7, "CCSD(T)": -1.8}, "spread_across_methods_in_powers_of_ten": 1.6, "in_ωB97M-V": {"set_by": "the products' parting", "ΔH_kJ_per_mol": 235, "log10_of_the_prefactor_of_exp(−ΔH/RT)_per_s": 20.0}}, "400 °C": {"log10_of_the_rate_per_s": {"ωB97M-V": 1.8, "PBE0-D3(BJ)": 2.8, "r²SCAN-D4": 2.4, "ωB97M(2)": 1.6, "CCSD(T)": 1.5}, "spread_across_methods_in_powers_of_ten": 1.3, "in_ωB97M-V": {"set_by": "the products' parting", "ΔH_kJ_per_mol": 233, "log10_of_the_prefactor_of_exp(−ΔH/RT)_per_s": 19.9}}}, "species": [{"species": "[InCl2(OMe)]2", "name": "dichloro(methoxo)indium dimer", "formula": "C2H6Cl4In2O2", "spin": "singlet", "starts_relaxed": {"by the learned potential": 64, "by DFT, until clearly higher": 2}, "in_PBE0-D3(BJ)": {"bonds_to_the_centre": [{"ligand": "Cl", "count": 4, "distances_Å": {"In–Cl": 2.307}, "bond_order": 0.9, "relaxed_force_constant_N_per_m": 220, "ligand's_intrinsic_charge_e": -0.37}, {"ligand": "OMe", "count": 2, "binds": "bridging", "distances_Å": {"In–O": [2.115, 2.115]}, "sum_of_those_bonds'_orders": 0.88, "ligand's_intrinsic_charge_e": -0.39}], "angles_degrees": {"Cl–In–Cl": [124], "Cl–In–O": [108, 115], "O–In–O": [79]}, "distance_between_the_centres_Å": 3.269, "bond_order_between_the_centres": 0.02, "centre's_charge_e": {"intrinsic": 1.12, "Bader": 1.77}, "dipole_moment_D": 0.02, "highest_filled_level_eV": -9.15, "orbital_gap_eV": 6.64, "zero_point_energy_kJ_per_mol": 234.1, "entropy_at_298_K_J_per_mol_K": 570, "strongest_harmonic_infrared_bands_[cm⁻¹,km/mol]": [[349, 116], [395, 128], [497, 243], [1067, 391], [3041, 78]], "atoms_Å": "In 0.000 0.000 0.000; Cl 0.350 -0.243 -2.268; Cl 1.692 0.135 1.563; C -1.261 -2.292 1.717; O -1.521 -1.229 0.804; H -0.903 -1.913 2.676; H -0.509 -2.960 1.294; H -2.175 -2.865 1.880; In -3.084 0.170 1.069; Cl -3.424 0.413 3.338; Cl -4.782 0.037 -0.487; C -1.825 2.456 -0.656; O -1.563 1.400 0.264; H -2.166 2.068 -1.618; H -2.591 3.116 -0.245; H -0.915 3.040 -0.809"}}, {"species": "InCl2(OMe)", "name": "dichloro(methoxo)indium", "formula": "CH3Cl2InO", "spin": "singlet", "starts_relaxed": {"by the learned potential": 24, "by DFT, until clearly higher": 3}, "in_PBE0-D3(BJ)": {"bonds_to_the_centre": [{"ligand": "Cl", "count": 1, "distances_Å": {"In–Cl": 2.31}, "bond_order": 0.9, "relaxed_force_constant_N_per_m": 215, "ligand's_intrinsic_charge_e": -0.37}, {"ligand": "Cl", "count": 1, "distances_Å": {"In–Cl": 2.292}, "bond_order": 0.94, "relaxed_force_constant_N_per_m": 232, "ligand's_intrinsic_charge_e": -0.34}, {"ligand": "OMe", "count": 1, "distances_Å": {"In–O": 1.957}, "bond_order": 0.8, "relaxed_force_constant_N_per_m": 317, "ligand's_intrinsic_charge_e": -0.44}], "angles_degrees": {"Cl–In–Cl": [121], "Cl–In–O": [118, 121]}, "centre's_charge_e": {"intrinsic": 1.15, "Bader": 1.7}, "dipole_moment_D": 1.38, "highest_filled_level_eV": -8.24, "orbital_gap_eV": 5.68, "zero_point_energy_kJ_per_mol": 113.8, "entropy_at_298_K_J_per_mol_K": 389, "strongest_harmonic_infrared_bands_[cm⁻¹,km/mol]": [[392, 74], [562, 59], [1099, 198], [3007, 76], [3071, 31]], "atoms_Å": "In 0.000 0.000 0.000; Cl -0.884 -1.982 0.790; Cl -1.306 1.549 -1.072; C 2.746 -0.621 0.898; O 1.903 0.343 0.302; H 3.429 -0.107 1.580; H 3.342 -1.132 0.135; H 2.207 -1.383 1.471"}}], "notes_on_the_results": {"remarks": ["The dimer is bridged by 2 OMe."]}, "run_times": ["search over shapes, conformers and spins, with the learned potential OrbMol-v2, 2 runs (8 to 16 atoms): 30 to 186 s each on 4 vCPUs (AMD EPYC).", "PBE0-D3(BJ) relaxations and vibrations, in the DFT code (16 atoms): 1,334 s on 8 vCPUs (AMD EPYC).", "single points in four functionals, with PBE0's charges and bond orders, in the DFT code (16 atoms): 259 s on 8 vCPUs (AMD EPYC).", "PBE0-D3(BJ) relaxations and vibrations, in the DFT code (8 atoms): 623 s on 4 vCPUs (AMD EPYC).", "single points in four functionals, with PBE0's charges and bond orders, in the DFT code (8 atoms): 98 s on 4 vCPUs (AMD EPYC).", "PBE0 single points without and with spin–orbit coupling, in the DFT code (16 atoms): 43 s on 8 vCPUs (AMD EPYC).", "CCSD(T) in a triple-zeta basis, and MP2 in a quadruple-zeta one, in the DFT code (16 atoms): 23 s on one H200.", "PBE0 single points without and with spin–orbit coupling, in the DFT code (8 atoms): 18 s on 4 vCPUs (AMD EPYC).", "CCSD(T) in a triple-zeta basis, and MP2 in a quadruple-zeta one, in the DFT code (8 atoms): 34 s on 16 vCPUs (AMD EPYC)."]}